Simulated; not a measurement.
{"formula": "La12Y3Sc", "space_group": "P4/mmm", "property": "magnetic ground state among collinear orders", "method": {"name": "r²SCAN", "program": "dft", "known_error": "On metals with no moment on V to Ni or in an f shell in our tests, it told rightly whether a magnet has a net moment or is an antiferromagnet in 4 of 7, gave moments to 7 of 18 that have no magnetic order, and made weak magnets' moments several times too large. Its competing phases and elements may have used any of our builds. Put on one zero, their energies agreed within 0.13 meV per atom in nine of ten, but about one magnetic run in fifty ended in another state."}, "notes": ["The moments are spins alone, and a site's is that within a sphere whose radius is about 0.4 of its atom's shortest bond.", "A label such as La1 counts that element's sites, in the structure's order.", "r²SCAN can give a metal moments that are too large, or that the real one lacks, and can choose the wrong order."], "caution": "Some of these results are doubtful; see the notes after them.", "values": {"magnetic_order": "antiferromagnetic", "kind_of_order_is_decided_in_this_method": true, "net_moment_μB_per_formula_unit": 0.0, "site_moments_μB": {"La1": [0.24, -0.24], "La3": [0.23, -0.23, 0.0], "Y1": [0.26, -0.26], "Y2": [0.26, -0.26, 0.02, -0.02]}, "list_of_orders": [{"order": "the ground state's order (spins opposed in half of the La1–Y1 pairs at 3.72 Å and all of the Y1–Y1 pairs at 5.26 Å)", "energy_meV_per_magnetic_atom": -58}, {"order": "another order (0.4 μB on only 1/4 of the La, no moment on Y and 0.7 μB on Sc)", "energy_meV_per_magnetic_atom": -34}, {"order": "another order (0.5 μB on only 1/3 of the Y and 0.7 μB on Sc)", "energy_meV_per_magnetic_atom": 0}]}, "structure": {"cell": {"a": 5.286, "c": 21.129}, "sites": [["La", "1a", 0, 0, 0], ["La", "1b", 0, 0, 0.5], ["La", "2g", 0, 0, 0.2519], ["La", "4i", 0, 0.5, 0.126], ["La", "4i", 0, 0.5, 0.3786], ["Y", "1c", 0.5, 0.5, 0], ["Y", "2h", 0.5, 0.5, 0.2513], ["Sc", "1d", 0.5, 0.5, 0.5]], "relaxed_in": "r²SCAN", "starting_structure": "a calculated one from the Alexandria database"}, "ground_state": {"method": "r²SCAN", "program": "dft", "energy_above_hull_meV_per_atom": 8}, "notes_on_the_results": {"notes": ["By their coarse meshes of k-points, the list's energies can be several meV off.", "Spins are opposed in half of the La1–Y1 pairs at 3.74 Å and in half of the La3–Y2 pairs at 3.74 Å.", "This is the lowest state found from 19 collinear starts. The list's distances and energies, per magnetic atom, are from rougher runs with fewer k-points, on the structure relaxed from parallel spins. With the two compared states relaxed and with the full k-points, this state lies 68 meV per magnetic atom below the state that parallel spins led to. Some spins of a parallel start turned over by themselves, so there is no relaxed parallel state to compare with. The list leaves out further states, from +9.4 up. The atoms that count as magnetic here are 1/6 of the La and 2/3 of the Y.", "In its magnetic order, a distortion shifts atoms by up to 0.04 Å, which is averaged out in the structure that is given."]}}